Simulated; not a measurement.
{"formula": "Sr3Y2O6", "space_group": "I4/mmm", "property": "Seebeck coefficient against doping and temperature", "of": {"carriers": "holes"}, "method": {"name": "Boltzmann equation at a constant relaxation time, on HSE06's bands with spin–orbit coupling, as our own script fitted them to its levels and r²SCAN's", "program": "The DFT code and BoltzTraP2 26.3.1", "known_error": "In our only tests with gaps over 1 eV in r²SCAN, on three oxides and TiCoSb, whose gaps reach 2.2 eV, it fell short of all 14 measured coefficients, typically by a third. Our checks add no k-points between the lines that a note describes, so a value can occasionally be off by several times what they show, above all where many bands cross near an edge, as in a supercell."}, "notes": ["Each mass is that of one parabolic band with as many holes and the same conductivity or Seebeck coefficient.", "While one sign of carrier conducts, the coefficient depends on how the relaxation time changes with energy, and not on its length. The second set of values has scattering in proportion to the density of states, which in doped crystals missed measurements by more, nearly always falling short, and sometimes had the wrong sign.", "Doping only moves the Fermi level in the static crystal's bands, which is crude at 10²¹ per cm³. Phonon drag and polarons are left out, and whether the crystal can be so doped or so heated isn't calculated.", "The remaining notes are on the crystal's structure and ground state.", "The gap in r²SCAN is typically 20 to 30% too narrow, by our tests."], "caution": "Some of these results are doubtful; see the notes after them.", "structure": {"cell": {"a": 4.294, "c": 20.371}, "sites": [["Sr", "2a", 0, 0, 0], ["Sr", "4e", 0, 0, 0.1824], ["Y", "4e", 0, 0, 0.4001], ["O", "4e", 0, 0, 0.2966], ["O", "8g", 0, 0.5, 0.0794]], "relaxed_in": "r²SCAN", "starting_structure": "a calculated one from the Open Quantum Materials Database"}, "values": {"net_doping_per_cm3": [1e+18, 1e+19, 1e+20, 1e+21], "seebeck_coefficient_microvolt_per_K": {"300 K": [566, 368, 171, 56], "600 K": [643, 445, 250, 112], "900 K": [714, 516, 322, 163]}, "seebeck_coefficient_with_scattering_by_density_of_states_microvolt_per_K": {"300 K": [562, 363, 165, -32], "600 K": [610, 411, 211, 12], "900 K": [645, 446, 248, 55]}, "seebeck_coefficient_by_axis_microvolt_per_K": {"a": {"300 K": [566, 368, 171, 55], "600 K": [642, 444, 250, 111], "900 K": [712, 514, 320, 160]}, "c": {"300 K": [null, null, null, null], "600 K": [null, null, null, null], "900 K": [null, null, null, 367]}}, "conductivity_over_relaxation_time_1e18_per_ohm_m_s": {"300 K": [0.02, 0.2, 2.0, 17], "600 K": [0.019, 0.19, 1.9, 15], "900 K": [0.016, 0.16, 1.6, 13]}, "conductivity_over_relaxation_time_by_axis_1e18_per_ohm_m_s": {"a": {"300 K": [0.03, 0.3, 3.0, 25], "600 K": [0.028, 0.28, 2.8, 23], "900 K": [0.024, 0.24, 2.4, 20]}, "c": {"300 K": [null, null, null, null], "600 K": [null, null, null, null], "900 K": [null, null, null, 0.47]}}, "fermi_level_below_the_valence_band_top_eV": {"300 K": [-0.12, -0.06, 0.01, 0.2], "600 K": [-0.28, -0.16, -0.03, 0.17], "900 K": [-0.46, -0.29, -0.1, 0.13]}, "conductivity_mass_in_electron_masses": {"300 K": [1.4, 1.4, 1.4, 1.7], "600 K": [1.5, 1.5, 1.5, 1.8], "900 K": [1.7, 1.7, 1.8, 2.1]}, "seebeck_mass_in_electron_masses": {"300 K": [1.8, 1.7, 1.6, 1.9], "600 K": [1.6, 1.6, 1.6, 2.1], "900 K": [1.8, 1.8, 1.9, 2.3]}, "highest_power_factor_over_relaxation_time_1e10_W_per_m_K2_s": {"300 K": 5.8, "600 K": 19, "900 K": 36}, "doping_at_that_power_factor_per_cm3": {"300 K": 1e+20, "600 K": 1e+21, "900 K": 1e+21}, "seebeck_coefficient_at_that_power_factor_microvolt_per_K": {"300 K": 168, "600 K": 112, "900 K": 163}, "gap_of_these_bands_eV": 4.08}, "ground_state": {"method": "r²SCAN", "program": "dft", "energy_above_hull_meV_per_atom": 179, "magnetic_order": "none"}, "notes_on_the_results": {"notes": ["The bands are r²SCAN's, corrected by a fit to HSE06's own levels at 44 k-points. Near the edges the fit misses a point that is left out of it by about 4 meV, on average.", "The bands have a gap of 4.08 eV, against a gap of 3.23 eV in r²SCAN with spin–orbit coupling.", "Within 0.3 eV of their top, the valence bands have maxima at the zone-boundary point k = (0.5, 0.5, 0.5) (one valley), at the zone-boundary point k = (0, 0, 1) (one valley, 0.19 eV lower), at the zone-boundary point k = (0.5, 0.5, 0.5) (one valley, 0.21 eV lower), at Γ (one valley, 0.27 eV lower) and further off at other points. Here k is in the reciprocal axes of the conventional cell. Valleys with a barrier of under 15 meV between them count as one. Where two bands cross, the interpolation can make the crossing look like a valley.", "The sums count the calculated bands' states within 1.2 eV of the band edges, with BoltzTraP2's limit on the Fermi function's argument (fd._FD_XMAX) set to 60. For the second set, our script finds the mean squared velocity at each energy in bins of 0.005 meV, on up to eight randomly shifted k-meshes.", "BoltzTraP2 interpolated the bands from 254 k-points that symmetry leaves distinct, and misses further points near the edges by about 1 meV. The crystal's lattice planes lie up to 10.2 Å apart, so each k-point near a band edge was put on a line of 12 across the zone, at right angles to those planes. As a check, the sums were repeated with lines of half as many, and with a Fourier series that is smoother from one line to the next, each time with other random shifts. That changes the given tables of Seebeck coefficients and conductivities by 3% or less, with a coefficient's size taken as at least 86 μV/K and at most 500. Any that it changes by over 5%, or doesn't give, is null, as is an axis's coefficient wherever its conductivity is. So is any mass or power factor that rests on one, or itself changes by over 10%, or whose best doping isn't settled. The values along an axis are null wherever it conducts under 2% as well as the best, since the fit's errors of a few meV can exceed the bands' own dispersion along it.", "The values without an axis are for grains of all orientations side by side. It can conduct under 5% as well along c as it does at best, so the coefficient there is of little use.", "The highest power factor is sought among the dopings of 10¹⁷ to 10²¹ per cm³ that give the coefficient the carriers' own sign, and leave the Fermi level within 0.5 eV of the gap. At 600 and 900 K it is still rising at one of those limits."]}, "run_times": {"this_property": ["r²SCAN+SOC single point with band energies, 3 runs (11 atoms, 64 k-points): from 9 s (bands at 30 k-points) to 19 s (bands at 76 k-points) on 16 vCPUs (Intel Xeon), summing to 40 s.", "r²SCAN+SOC single point with band energies, 2 runs (11 atoms, 64 k-points): 21 s (bands at 6 k-points) and 21 s (bands at 4 k-points) on 4 vCPUs (Intel Xeon).", "Gaussian-process model of a hybrid's correction to the bands, 3 runs: 2 to 3 s each on 4 vCPUs (Intel Xeon), summing to 7 s.", "HSE06+SOC single point with band energies, 2 runs (11 atoms, 25 k-points, light settings): 93 s (bands at 21 k-points) and 98 s (bands at 17 k-points) on 16 vCPUs (Intel Xeon).", "r²SCAN+SOC single point with band energies, 2 runs (11 atoms, 64 k-points, bands at 86 k-points): 20 to 22 s each on 16 vCPUs (Intel Xeon).", "BoltzTraP2, band interpolation and Boltzmann transport, 3 runs (11 atoms, 11 bands): from 22 s (163 irreducible k-points) to 25 s (254 irreducible k-points) on 4 vCPUs (AMD EPYC), summing to 69 s.", "BoltzTraP2, band interpolation and search for valleys (11 atoms, 11 bands, 88 irreducible k-points): 3 s on 4 vCPUs (AMD EPYC).", "Together these used 81 vCPU-minutes."]}}